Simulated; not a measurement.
{"formula": "MgAuGa5", "space_group": "P4/mmm", "property": "optical response and colour of a metal", "method": {"name": "r²SCAN", "program": "dft", "known_error": "In our tests on 21 metals, its reflectance near 633 nm missed the measured one by 4 percentage points in the median, but by 19 to 28 in copper, TiN and AuAl₂, and in an earlier test by 38 in VN."}, "notes": ["The spectrum is that of independent particles, without local fields or spin–orbit coupling. The free electrons' damping isn't calculated, but taken as 0.1 eV. The transitions between bands are smeared by 0.1 eV, and their lifetimes, which would smooth peaks and dips, are left out.", "A reflectance is a flat surface's at normal incidence, and the colour is that of its mirror reflection in daylight. They and ε are means over polarisations. The film is free-standing and has that mean ε, and the sunlight is AM1.5G. The sphere is far smaller than the wavelength, and a value for a range is a mean over photon energy. The dip is the lowest clear local minimum from 390 to 750 nm, and its place is only rough.", "The lowest plasmon is taken as the first energy at which ε₁ rises through zero with an ε₂ under 2, or under 5 if that zero is sharp. The strongest peak of energy loss can lie far higher. Over 8 eV ε₁ often grazes zero, so the plasmon can be many eV wide, and another zero could have counted. Its energy hasn't been tested against measurement."], "structure": {"cell": {"a": 4.379, "c": 6.782}, "sites": [["Mg", "1a", 0, 0, 0], ["Au", "1b", 0, 0, 0.5], ["Ga", "1c", 0.5, 0.5, 0], ["Ga", "4i", 0, 0.5, 0.2754]], "relaxed_in": "r²SCAN", "starting_structure": "a calculated one from the Alexandria database"}, "values": {"unscreened_plasma_energy_of_free_electrons_eV": 7.87, "least_unscreened_plasma_energy_over_polarisations_eV": 7.75, "polarisation_of_plasmon_and_onset": "none, as they are those of the mean ε", "lowest_plasmon_eV": 13.81, "interband_onset_eV": null, "reflectance_percent": {"450 nm": 80, "550 nm": 75, "633 nm": 76, "650 nm": 76}, "permittivity_at_633_nm": {"ε1": -21, "ε2": 27}, "dip_in_reflectance": {"wavelength_nm": 570, "reflectance_percent": 75}, "interband_ε2": {"0.5 eV": 164, "0.75 eV": 106, "1 eV": 56, "1.25 eV": 37, "1.5 eV": 27, "2 eV": 27, "3 eV": 12, "5 eV": 2.5}, "plasmonic_quality_−ε1/ε2_at_633_nm": 0.77, "colour_CIELAB": {"L*": 90, "a*": 1, "b*": -3, "C*": 3}, "sunlight_absorbed_by_an_opaque_piece_percent": 18, "daylight_through_a_10_nm_film_percent": 12, "width_of_hyperbolic_range_eV": 0.0, "absorption_of_a_small_sphere_in_water_um2_per_um3": {"400 to 700 nm": 7.1, "700 to 1350 nm": 1.9}, "mean_interband_ε2_from_800_to_2500_nm": 73}, "ground_state": {"method": "r²SCAN", "program": "dft", "energy_above_hull_meV_per_atom": 148, "magnetic_order": "none"}, "notes_on_the_results": {"notes": ["The free electrons' plasma energy is 7.87 eV (7.9 across c and 7.8 along c). With the transitions between bands, the lowest plasmon lies at 13.81 eV, where the mean ε₁ rises through zero and ε₂, with the free electrons' part, is 0.39.", "The mean ε₂ of the transitions between bands is already over 1 at 0.3 eV, the lowest energy that is looked at, so no onset is given. A clear window, in which it stays under 1 just above the plasmon, is looked for only where the plasmon lies under 5 eV.", "At 633 nm, by axis, ε is −18 + 32i across c and −27 + 17i along c. Depending on the polarisation, it reflects 72% across c and 82% along c, a contrast of 10 points.", "The absorption of a small sphere of it in water has no strong, clear peak between 0.5 and 5 eV, but rises to 82 μm² per μm³ by 5 eV. The sphere's plasmon needs ε₁ near −3.5 and a small ε₂."]}, "run_times": {"this_property": ["r²SCAN single point with independent-particle optics (7 atoms, 490 k-points, 245-point k-mesh for the optics, 88 bands, k·p interpolation between the k-points): 46 s on 4 vCPUs (AMD EPYC)."]}}